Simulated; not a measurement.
{"formula": "RbLiNpCl5", "space_group": "C2/c", "property": "refractive index and optical absorption", "method": {"name": "r²SCAN+rVV10 by independent particles, moved to HSE06's gap, without excitons, local fields, phonons or spin–orbit coupling", "program": "dft", "known_error": "We have no test on magnets, and in our tests on 54 other crystals with direct gaps over 1.2 eV, it missed the refractive index measured below the gap by 3% on average."}, "notes": ["Spin–orbit coupling, which is left out, splits a partly filled f shell, and may change the gap and this spectrum markedly.", "The onsets share the error of HSE06's gap. We have no test on such magnets, and in our tests on four magnetic dioxides of actinides HSE06 missed the measured gap by 0.3 eV on average.", "The remaining notes are on the crystal's structure and ground state.", "A partly filled 5f shell has several states in r²SCAN, and a calculation can end in one that is up to 0.1 eV per atom above the lowest, with another gap and another ranking of the magnetic orders.", "The ground state's moments on neptunium are the spins alone, without the orbital moments that spin–orbit coupling brings. The real moments on neptunium, and their order, may be quite different, or they may vanish.", "r²SCAN puts the filled 5f levels of neptunium too high and the empty ones too low, so the real gap may be much wider than r²SCAN's, as it was by 1.5 to 2 eV in our tests of three dioxides.", "With spin–orbit coupling a gap in r²SCAN+rVV10 is usually too narrow, so it needn't be nearer the real one than the gap without.", "r²SCAN+rVV10 can choose the wrong magnetic order, or give one to a crystal that really has none."], "caution": "Some of these results are doubtful; see the notes after them.", "values": {"refractive_index_at_long_wavelengths": 1.63, "electronic_permittivity": 2.66, "refractive_index_at_589_nm": 1.65, "refractive_index_at_589_nm_by_polarisation": {"at 23° from c": 1.64, "at 43° from a": 1.65, "along b": 1.67}, "birefringence_at_long_wavelengths": 0.031, "birefringence_at_589_nm": 0.035, "abbe_number": 42, "onset_of_direct_absorption_at_1_per_μm_eV": 4.65, "onset_above_band_gap_eV": 0.79, "onset_of_direct_absorption_at_10_per_μm_eV": 5.22, "direct_absorption_at_589_nm_per_μm": 0, "efficiency_of_an_ideal_solar_cell_0.5_μm_thick_by_direct_absorption_percent": 0.0}, "structure": {"cell": {"a": 8.673, "b": 12.204, "c": 9.821, "beta": 110.14}, "sites": [["Rb", "4e", 0, 0.3601, 0.25], ["Li", "4e", 0, 0.6876, 0.25], ["Np", "4a", 0, 0, 0], ["Cl", "4e", 0, 0.098, 0.25], ["Cl", "8f", 0.1157, 0.2001, 0.6163], ["Cl", "8f", 0.1841, 0.4255, 0.9376]], "relaxed_in": "r²SCAN+rVV10", "starting_structure": "a calculated one from the Alexandria database"}, "ground_state": {"method": "r²SCAN+rVV10", "program": "dft", "energy_above_hull_meV_per_atom": 82, "magnetic_order": "antiferromagnetic"}, "notes_on_the_results": {"notes": ["Every transition is moved up by 1.94 eV, which makes the least direct gap 3.86 eV, as in HSE06. That is also its band gap.", "The transition across r²SCAN+rVV10's least direct gap is forbidden or nearly so: its Kane energy 2|p|²/m is under 0.01 eV. No transition at that point up to 3.0 eV higher has a mean Kane energy of 1 eV.", "Direct absorption that is under 1 per μm, but can still matter in a thick piece, begins at the least direct gap of 3.86 eV.", "Some polarisation reaches 1 per μm at 4.63 eV, and at 4.80 eV all of them do, a spread of 0.17 eV. The first polarisation lies along b and the last at 20° from c, 90° apart.", "Up to 11 eV, the mean ε₂, smoothed by 0.1 eV, has peaks of 1.4 at 5.4 eV and 3.2 at 9.2 eV.", "The shift exceeds the gap that it corrects, so the strength of the absorption near the edge is uncertain. Where that absorption is strong, the index is uncertain too, even at long wavelengths. In a magnet one shift for all transitions is crude, and those within an ion's own shell, which colour many such crystals, are missing. With Np, spin–orbit coupling could lower the edge by anything from almost nothing to about 1.2 eV, and no value from this spectrum is corrected for that. If p, d or f levels of Np form a band edge, spin–orbit coupling mixes them, which can brighten a weak or forbidden transition, though not one that parity forbids, and can shrink the spread between polarisations. r²SCAN+rVV10 misplaces the f levels of Np, so the transitions from or to them are unreliable."]}, "run_times": {"this_property": ["HSE06 single point with band energies, 2 runs (32 atoms, 6 k-points, bands at 6 k-points, spin-polarised): 16 to 19 min each on 32 vCPUs (Intel Xeon).", "PBEsol+U single point, 2 runs (32 atoms, 4 k-points, spin-polarised): 53 s to 6.7 min each on 4 vCPUs (Intel Xeon).", "PBEsol+U search for the lowest filling of the orbitals (32 atoms, 4 k-points, spin-polarised, light settings): 11 min on 4 vCPUs (Intel Xeon).", "r²SCAN+rVV10 single point with independent-particle optics, with its SCF unconverged (32 atoms, 48 k-points, 218 empty bands, spin-polarised): 8.2 min on 16 vCPUs (Intel Xeon).", "r²SCAN+rVV10 single point with independent-particle optics (32 atoms, 48 k-points, 218 empty bands, k·p interpolation between the k-points, spin-polarised): 58 min on 32 vCPUs (Intel Xeon).", "r²SCAN+rVV10 single point with independent-particle optics (32 atoms, 48 k-points, 1 k-point for the optics, 108 empty bands, spin-polarised): 30 min on 16 vCPUs (Intel Xeon).", "Together these used 61 vCPU-hours."]}}